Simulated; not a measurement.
{"formula": "TiF4", "space_group": "Pnma", "property": "point defect", "of": {"defect": "interstitial Li"}, "method": {"name": "r²SCAN+rVV10 supercell at one k-point, searched from several starting structures in PBEsol, corrected for its size, and set against HSE06's band edges", "program": "VASP 6.6.1, with our DFT code for the band edges and the permittivity, and pydefect 0.10.1 for the correction"}, "notes": ["Charges from +1 to −1 were calculated, in a supercell of 180 atoms whose images lie 9.4 Å apart. There, at one mean-value k-point, away from Γ, VASP relaxed eight defect structures with PBEsol, and then, with r²SCAN+rVV10, the best at each charge that the defect held. A relaxation stops, often at its first step in the second functional, once it is predicted to gain under 4 meV more in the first or 8 meV in the second, and that gain is counted. One that runs out of steps may have up to 50 meV left. The size correction (after Kumagai and Oba) uses a static permittivity of 5 to 22 by axis.", "The remaining notes are on the crystal's structure and ground state.", "A real form can lie above another if it is made at high pressure or temperature. DFT can also misrank two forms, as r²SCAN puts rutile above anatase, and hcp Co above bcc.", "The gap of a halide in r²SCAN+rVV10 is typically 25 to 35% too narrow, by our tests."], "caution": "Some of these results are doubtful; see the notes after them.", "structure": {"cell": {"a": 22.131, "b": 3.859, "c": 9.401}, "sites": [["Ti", "4c", 0.0732, 0.25, 0.1434], ["Ti", "4c", 0.0983, 0.25, 0.5522], ["Ti", "4c", 0.2366, 0.25, 0.297], ["F", "4c", 0.0242, 0.25, 0.6169], ["F", "4c", 0.0694, 0.25, 0.3549], ["F", "4c", 0.0895, 0.25, 0.9633], ["F", "4c", 0.1386, 0.25, 0.7114], ["F", "4c", 0.1606, 0.25, 0.1847], ["F", "4c", 0.1769, 0.25, 0.4511], ["F", "4c", 0.2715, 0.25, 0.7992], ["F", "4c", 0.2753, 0.25, 0.1348], ["F", "4c", 0.296, 0.25, 0.4189], ["F", "4c", 0.3997, 0.25, 0.0345], ["F", "4c", 0.4218, 0.25, 0.6605], ["F", "4c", 0.4943, 0.25, 0.365]], "relaxed_in": "r²SCAN+rVV10", "starting_structure": "a calculated one from the Materials Project"}, "values": {"host_band_gap_eV": 6.46, "stable_charges": [1, 0], "further_charges_may_be_stable": true, "transition_levels": [{"charges": "+1/0", "above_valence_band_eV": null, "below_conduction_band_eV": null}], "formation_energy_with_fermi_level_at_valence_band_top_eV": {"+1": -5.67, "0": null, "-1": 6.99}, "formation_energy_with_fermi_level_in_mid_gap_eV": -2.44, "growth_for_these_energies": {"favours_the_defect": "most", "chemical_potentials_from_elements_at_0_K_eV": {"Li": -3.27}, "in_equilibrium_with": ["solid TiF₃ from the Materials Project", "solid Li₂Ti₄F₁₇ from our own calculations"]}, "unpaired_electrons": {"+1": 0, "0": 1}}, "ground_state": {"method": "r²SCAN+rVV10", "program": "our DFT code", "energy_above_hull_meV_per_atom": 9, "magnetic_order": "none"}, "notes_on_the_results": {"notes": ["Aligned by the mean electrostatic potential, HSE06's valence-band top lies 1.03 eV below r²SCAN+rVV10's, and its conduction-band bottom 0.65 eV above r²SCAN+rVV10's, whose gap is 4.78 eV with the supercell's settings. Unless it is said below, a deep level stays put while those edges move, so its depth changes by that edge's shift.", "It isn't clear whether one of its orbitals shifts with a band edge from r²SCAN to HSE06, which leaves its donor level (between 0.24 and 0.89 eV below the conduction-band bottom) unsettled.", "At a charge of +1, it has 6 F at 1.96 to 2.24 Å. At a charge of 0, with one unpaired electron and 60% of the atoms' spin on five Ti, it has 6 F at 1.96 to 2.27 Å.", "From its element at 0 K, whatever else that would form, it costs 3.27 eV less.", "At a charge of 0 the defect can capture a hole from the valence-band top, which frees 5.57 eV. Its luminescence isn't settled, since its level (+1/0) turns on whether one of its orbitals moves with a band edge, which is in doubt, so these numbers are only for information. The atoms then move, by 0.8 amu^½ Å in mass-weighted distance, and give 0.51 eV to phonons, so the emission peaks at 5.05 eV. Of that relaxation, 0.33 eV is the correction for the cell's size, mostly for the ions' polarisation beyond it. The motion and its forces are only those within the cell. By the forces that set off that motion, the phonons' mean energy is 77 meV, and so the Huang–Rhys factor is 6.6. That makes the band 0.47 eV wide at half its height in the cold, and 0.49 eV at 300 K. The two states' parabolas cross 12.5 eV up, which is the classical barrier to capture without light. Any error in HSE06's gap passes into these energies.", "These numbers aren't settled, and are only for information. With the Fermi level at the valence-band top, the formation energy came out at −0.10 eV at a charge of 0. Counted from the valence-band top, the runs put the level (+1/0) at 5.57 eV.", "F₂ is taken as no richer than at 1000 K and 1 bar, and all else is at 0 K. With the Fermi level less than 5.67 eV above the valence-band top its energy is below zero, so it would form until it had pushed the Fermi level back.", "At a charge of −1, where it isn't stable, the last carriers may be the band's own, which only so small a cell holds near the defect. Only its likeliest places were calculated, so a lower one may have been missed. Only the nearest neighbours are listed, so longer bonds may be left out. HSE06 often makes so wide a gap too narrow, by a few tenths of an eV or, in the widest, by over 2 eV, so levels may lie further from one edge or both than is given, and one just inside the true gap may be missed. The edges' error also passes into the formation energies of charged states, and of those with a shallow or localised carrier.", "The remaining notes are on the crystal's structure and ground state.", "The crystal lies 9 meV per atom above another structure of this formula, one from our own calculations in space group P-42_1m."], "on_the_method": {"known_error": "This sort of defect wasn't checked systematically, but donors' levels deeper than 0.1 eV were 0.4 eV from measured ones on average, and anion vacancies' 0.6 eV; formation energies were 0.5 eV off for Schottky and Frenkel pairs, nearly all in halides, and a like calculation of neutral oxygen vacancies was 0.8 eV off."}}, "run_times": {"this_property": ["Our DFT code, r²SCAN single point (60 atoms, 12 k-points): 35 s on 4 vCPUs (AMD EPYC).", "Our DFT code, r²SCAN single point (60 atoms, 48 k-points): 28 s on 16 vCPUs (AMD EPYC).", "Our DFT code, r²SCAN single point with band energies, 3 runs (60 atoms, 12 k-points): from 11 s (bands at 6 k-points) to 40 s (bands at 49 k-points) on 16 vCPUs (AMD EPYC), summing to 65 s.", "Our DFT code, HSE06 single point with band energies (60 atoms, 10 k-points, bands at 1 k-point): 3.5 min on 32 vCPUs (AMD EPYC).", "Our DFT code, r²SCAN single point with band energies (60 atoms, 24 k-points, bands at 4 k-points): 15 s on 16 vCPUs (AMD EPYC).", "Our DFT code, r²SCAN DFPT Γ-point phonons, permittivity and Born charges with their ground state (60 atoms, 12 k-points, further k-points of its own for the field's response): 4.1 min on 16 vCPUs (AMD EPYC).", "pydefect, finite-size charge corrections, 11 runs: 3 to 6 s each on 4 vCPUs (AMD EPYC), summing to 47 s.", "Its runs, timed or not, include those on the perfect crystal, and any on an element, but not those behind its hull of competing phases."]}}